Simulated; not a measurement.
{"formula": "YHg3", "space_group": "P6_3/mmc", "property": "relaxed structure and formation energy", "method": {"name": "r²SCAN", "program": "our DFT code", "known_error": "On alloys and other crystals with few anions or none in our tests, it missed measured formation enthalpies by 0.05 eV per atom and volumes by 1.5% on average. Its competing phases and elements may have used one too. Put on one zero, their energies agreed within 0.13 meV per atom in nine of ten, but about one magnetic run in fifty ended in another state."}, "notes": ["A learned potential took the relaxation's first steps, and DFT finished it. No distortion of lower symmetry was looked for, except any that an order of spins or orbitals brings, so the crystal may be unstable against one.", "The values with spin–orbit coupling rest on a further run, with no atom moved. All the others leave it out. In our tests on six compounds, our DFT code and VASP differed by 0.01 eV per atom on average in the coupling's effect on the formation energy.", "The hull is built from a list of measured and predicted phases of these elements, in the same method. Most of those were relaxed by a learned potential and then loosely by DFT, which in a few left the potential's cell as it was.", "In our tests the cohesive energies of 22 transition metals missed by 0.4 eV per atom on average, and a compound carries its elements' errors in proportion.", "The states at the Fermi level are averaged over about 0.1 eV."], "values": {"formation_energy_eV_per_atom": -0.423, "energy_above_hull_meV_per_atom": 0, "cohesive_energy_eV_per_atom": 1.8, "band_gap_eV": 0.0, "states_at_fermi_level_per_eV_per_atom": 0.46, "unenhanced_sommerfeld_coefficient_mJ_per_K2_per_mol_of_atoms": 1.1, "density_g_per_cm3": 12.27, "volume_Å3_per_atom": 23.37, "magnetic_order": "none", "formation_energy_with_spin_orbit_eV_per_atom": -0.483, "band_gap_with_spin_orbit_eV": 0.0, "states_at_fermi_level_with_spin_orbit_per_eV_per_atom": 0.51, "dimensions_of_bonding": 3, "is_polar": false, "nearest_neighbours_Å": {"Hg–Hg": 3.11, "Y–Hg": 3.13}, "neighbours": {"Y": "12 Hg (6 at 3.13 and 6 at 3.31 Å) [anticuboctahedron]", "Hg": "8 Hg (4 at 3.11, 2 at 3.28 and 2 at 3.33 Å) and 4 Y (2 at 3.13 and 2 at 3.31 Å) [anticuboctahedron]"}, "lowest_mixture_of_other_formulas": [{"formula": "YHg5", "space_group": "Cmmm", "share_of_atoms": 0.5, "formation_energy_eV_per_atom": -0.268, "structure_is_from": "Alexandria"}, {"formula": "YHg2", "space_group": "P6/mmm", "share_of_atoms": 0.5, "formation_energy_eV_per_atom": -0.494, "structure_is_from": "the Materials Project"}], "energy_above_that_mixture_meV_per_atom": -42}, "measured": ["Measured at an unlisted temperature: a = 6.541 Å and c = 4.870 Å (Monatshefte für Chemie 94, 851, 1963; COD 1522354). The relaxed volume is 3.6% larger. In the measured cell, the relaxed fractional coordinates put every atom within 0.02 Å of its measured place.", "The measured superconducting critical temperature is 1 ± 0.1 K, from the specific heat, on single crystals (Witthaut et al., ACS Organic & Inorganic Au, 2023).", "Measured: volume 22.56 Å³/atom (diffraction)."], "structure": {"cell": {"a": 6.611, "c": 4.941}, "sites": [["Y", "2c", "1/3", "2/3", 0.25], ["Hg", "6h", 0.8347, 0.6694, 0.25]], "relaxed_in": "r²SCAN", "before_relaxation": {"source": "a measured one from the Crystallography Open Database", "space_group": "P6_3/mmc", "cell": {"a": 6.541, "c": 4.87}, "sites": [["Y", "2c", "1/3", "2/3", 0.25], ["Hg", "6h", 0.833, 0.666, 0.25]]}}, "notes_on_the_results": {"notes": ["The formation energy is relative to hcp Y (ferromagnetic in r²SCAN, unlike the real metal; the moments lower it by about 40 meV per atom) and solid Hg.", "Another structure of this formula, one built by analogy with a form of YCd₃, in space group Cmcm, is level with the crystal, and has nearly the same volume.", "The relaxed crystal is itself among the listed phases, one from the Materials Project, and the Materials Project or the COD lists a sample in its space group.", "No lower state came from starting with parallel or opposed spins."]}, "run_times": {"relaxation_and_ground_state": ["Our DFT code, r²SCAN single point, 10 runs (8 atoms): from 6 s (252 k-points, light settings) to 25 s (189 k-points, spin-polarised, light settings) on 4 vCPUs (AMD EPYC), summing to 2.1 min.", "Our DFT code, r²SCAN single point, 3 runs (16 atoms, spin-polarised, light settings): from 7 s (108 k-points) to 19 s (144 k-points) on 16 vCPUs (AMD EPYC), summing to 41 s.", "Our DFT code, r²SCAN relaxation (8 atoms, 288 k-points, 8 steps): 35 s on 4 vCPUs (AMD EPYC).", "Our DFT code, r²SCAN relaxation (8 atoms, 640 k-points, 6 steps): 14 s on 16 vCPUs (AMD EPYC).", "Our DFT code, r²SCAN single point with band energies (8 atoms, 288 k-points, bands at 116 k-points): 28 s on 4 vCPUs (AMD EPYC).", "Our DFT code, r²SCAN single point with density of states (8 atoms, 150 k-points, 1,200-point k-mesh for the density of states): 20 s on 4 vCPUs (AMD EPYC).", "Our DFT code, r²SCAN+SOC single point with density of states (8 atoms, 150 k-points, 1,200-point k-mesh for the density of states): 15 s on 16 vCPUs (AMD EPYC).", "Together these used 32 vCPU-minutes."]}}